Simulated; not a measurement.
{"material": "amorphous Si₀.₆Hf₀.₄O₁.₇₁N₀.₁₉ on Si₃Ge", "family": "amorphous insulators on silicon, germanium and other cubic channels", "design": {"channel": "Si3Ge", "host": "Si", "guest": "Hf", "share": 0.4, "nitrogen": 0.1}, "what": "one periodic stack of amorphous Si₀.₆Hf₀.₄O₁.₇₁N₀.₁₉ and Si₃Ge(001), with two interfaces", "formula": "Hf17Ge24N10O87Si90", "method": "A stack is periodic, with two abrupt interfaces on Si₃Ge(001), and has no native oxide, interlayer, hydrogen or fixed charge. The insulator has just enough extra anions to take the electrons of the faces' cut bonds. The channel is an unstrained, ordered cell of eight atoms, and not a random alloy. The insulator was melted and quenched between the faces by the learned potential PET-MAD, with every mass set to 25 u, under restraints that keep the channel whole, its back bonds free of anions, the anions apart and the film unpolarised. Then r²SCAN relaxed it for up to about eight steps at one k-point, with the channel's inner planes held, and lined up the two sides by the potentials at their atoms. The insulator's edges are medians over 6 cells of the glass alone, which PET-MAD quenched and r²SCAN relaxed. They are from PBE0 with 1/ε∞ of exact exchange, in one snapshot of PET-MAD's zero-point and 300 K vibrations. The channel's edges are HSE06's at r²SCAN's lattice, with the valence edge raised as spin–orbit coupling raises r²SCAN's. The code is our DFT code, but for the channel's lattice and spin–orbit shift and the glass's ε∞, which are VASP's.", "check_against_measurements": {"summary": "This method failed its check, against internal photoemission from one group on 12 channels and photoemission from seven groups on silicon. Between channels, a change in the insulator's conduction edge over the channel's valence edge was 0.68 eV off (root mean square), where 0.5 was allowed and predicting no change gives 0.70. A change of insulator was 0.69 eV off for electrons, against 0.64, and 0.87 for holes, against 0.92. Without silica, both were about twice as far off as predicting no change. Against internal photoemission, the conduction edges of insulators other than silica lay 0.5 eV too low on silicon, on average, and 0.5 eV too high on germanium. Barriers for holes were 0.7 eV too high on average, and Al₂O₃'s and HfO₂'s on silicon 0.9 to 2.3 eV too high. Nine of the alloy channels weren't compared, SiGe among them. The channel's gap, which the barrier for electrons subtracts, is unchecked, as are the density, the permittivity and the bonds.", "properties": {}}, "caveats": ["The potential feels no long-range field, and it sets where the ions near the interface end up, and so the interface's dipole. Melting eight pairs again in r²SCAN moved their mean barriers by up to 0.7 eV, and the standard errors leave that out.", "A stack has a gap if r²SCAN gives it over 0.3 eV at its one k-point. The others are averaged in, and the mean is unsound if they are the majority.", "By our own rule, a cell is partly crystallised if its cations' strongest Bragg peak is over half a perfect crystal's. Glassy ones have 0.15 to 0.4 of it, and some lie between.", "The hybrid's gaps of these glasses can miss those of real films by about 2 eV either way. Silica's is 9.9 eV against a measured 8.9 (Afanas'ev and Stesmans, 2000)."], "against_photoemission": "This very pair wasn't compared. In the check's Si₀.₆Hf₀.₄O₂ on Si, the insulator's conduction edge over the channel's valence edge is 0.28 eV above one group's measured value, and the barrier for holes is 1.22 eV above one group's measured value. Nitrogen moves the valence edge, and this design may miss by another amount.", "this_stack": {"electron_barrier_ev": 2.144, "hole_barrier_ev": 4.105, "r2scan_gap_at_one_k_point_ev": 0.97}, "mean_of_all_stacks": {"electron_barrier_ev": 2.358, "hole_barrier_ev": 3.893, "percent_with_a_gap": 70.0}, "partly_crystallised": false, "strongest_bragg_peak_of_the_cations": 0.244, "mean_atom_of_the_channel_faces": {"bonds_to_insulator_anions": 2.0, "bonds_to_insulator_cations": 0.0, "bonds_along_the_face": 0.0, "share_with_under_four_bonds": 0.0}, "largest_force_left_ev_angstrom": 0.282, "quench_ps": 13.8, "structure_from_learned_potential": {"lattice_angstrom": [[10.99, 0.0, 0.0], [0.0, 10.99, 0.0], [0.0, 0.0, 32.358]], "sites_fractional": [["Si", 0.9706, 0.9769, 0.4272], ["Si", 0.2789, 0.2821, 0.4306], ["Si", 0.9876, 0.4646, 0.4277], ["Si", 0.287, 0.7747, 0.4284], ["Si", 0.484, 0.9819, 0.4244], ["Si", 0.781, 0.2587, 0.431], ["Si", 0.4911, 0.4843, 0.4213], ["Si", 0.7773, 0.7623, 0.4267], ["Ge", 0.127, 0.3635, 0.3838], ["Si", 0.3736, 0.1275, 0.3865], ["Ge", 0.1278, 0.8726, 0.3882], ["Si", 0.3841, 0.6332, 0.3828], ["Ge", 0.6368, 0.365, 0.3861], ["Si", 0.8767, 0.1224, 0.3833], ["Ge", 0.6286, 0.8684, 0.3846], ["Si", 0.8883, 0.6212, 0.3864], ["Si", 0.9998, 0.2458, 0.3399], ["Ge", 0.2481, 0.0033, 0.3421], ["Si", 0.0047, 0.7486, 0.342], ["Ge", 0.2501, 0.5028, 0.3414], ["Si", 0.501, 0.2475, 0.3419], ["Ge", 0.7484, 0.001, 0.3402], ["Si", 0.504, 0.7516, 0.3392], ["Ge", 0.7552, 0.5014, 0.342], ["Si", 0.1236, 0.1264, 0.2972], ["Si", 0.3764, 0.3736, 0.2972], ["Si", 0.1236, 0.6264, 0.2972], ["Si", 0.3764, 0.8736, 0.2972], ["Si", 0.6236, 0.1264, 0.2972], ["Si", 0.8764, 0.3736, 0.2972], ["Si", 0.6236, 0.6264, 0.2972], ["Si", 0.8764, 0.8736, 0.2972], ["Si", 0.9986, 0.0014, 0.2557], ["Si", 0.2514, 0.2486, 0.2557], ["Si", 0.9986, 0.5014, 0.2557], ["Si", 0.2514, 0.7486, 0.2557], ["Si", 0.4986, 0.0014, 0.2557], ["Si", 0.7514, 0.2486, 0.2557], ["Si", 0.4986, 0.5014, 0.2557], ["Si", 0.7514, 0.7486, 0.2557], ["Ge", 0.1236, 0.3736, 0.2132], ["Si", 0.3764, 0.1264, 0.2132], ["Ge", 0.1236, 0.8736, 0.2132], ["Si", 0.3764, 0.6264, 0.2132], ["Ge", 0.6236, 0.3736, 0.2132], ["Si", 0.8764, 0.1264, 0.2132], ["Ge", 0.6236, 0.8736, 0.2132], ["Si", 0.8764, 0.6264, 0.2132], ["Si", 0.9986, 0.2486, 0.1698], ["Ge", 0.2514, 0.0014, 0.1698], ["Si", 0.9986, 0.7486, 0.1698], ["Ge", 0.2514, 0.5014, 0.1698], ["Si", 0.4986, 0.2486, 0.1698], ["Ge", 0.7514, 0.0014, 0.1698], ["Si", 0.4986, 0.7486, 0.1698], ["Ge", 0.7514, 0.5014, 0.1698], ["Si", 0.1236, 0.1264, 0.1274], ["Si", 0.3764, 0.3736, 0.1274], ["Si", 0.1236, 0.6264, 0.1274], ["Si", 0.3764, 0.8736, 0.1274], ["Si", 0.6236, 0.1264, 0.1274], ["Si", 0.8764, 0.3736, 0.1274], ["Si", 0.6236, 0.6264, 0.1274], ["Si", 0.8764, 0.8736, 0.1274], ["Si", 0.9914, 0.0109, 0.0882], ["Si", 0.257, 0.2404, 0.0855], ["Si", 0.0107, 0.4928, 0.0867], ["Si", 0.2484, 0.7485, 0.0856], ["Si", 0.5068, 0.9925, 0.0848], ["Si", 0.7481, 0.2497, 0.0856], ["Si", 0.4989, 0.5034, 0.0845], ["Si", 0.7448, 0.748, 0.0853], ["Ge", 0.125, 0.3533, 0.0415], ["Si", 0.3887, 0.121, 0.044], ["Ge", 0.1167, 0.8854, 0.05], ["Si", 0.3667, 0.6197, 0.0413], ["Ge", 0.6233, 0.3734, 0.0426], ["Si", 0.8675, 0.1231, 0.0427], ["Ge", 0.6023, 0.8492, 0.0365], ["Si", 0.8901, 0.63, 0.0508], ["Si", 0.9754, 0.2566, 0.9988], ["Ge", 0.2618, 0.9838, 0.0058], ["Si", 0.9818, 0.7767, 0.0085], ["Ge", 0.2645, 0.4671, 0.998], ["Si", 0.484, 0.2654, 1.0], ["Ge", 0.7609, 0.9667, 0.0037], ["Si", 0.4278, 0.7552, 0.9882], ["Ge", 0.7871, 0.4881, 0.01], ["Si", 0.6312, 0.3922, 0.5793], ["N", 0.2167, 0.4805, 0.5332], ["O", 0.4244, 0.0753, 0.8141], ["O", 0.8812, 0.5675, 0.7715], ["O", 0.4847, 0.0538, 0.656], ["O", 0.0121, 0.5129, 0.8352], ["O", 0.4469, 0.85, 0.8612], ["O", 0.4086, 0.6814, 0.9421], ["Si", 0.1436, 0.72, 0.7321], ["O", 0.4901, 0.2899, 0.792], ["Si", 0.0188, 0.5256, 0.7838], ["O", 0.4644, 0.3403, 0.8739], ["O", 0.6176, 0.0699, 0.5366], ["O", 0.554, 0.2017, 0.9615], ["O", 0.4127, 0.6056, 0.6262], ["Si", 0.1477, 0.2934, 0.7927], ["O", 0.5597, 0.8717, 0.6097], ["O", 0.0381, 0.8213, 0.7296], ["N", 0.7558, 0.1917, 0.4796], ["N", 0.0583, 0.3885, 0.7633], ["O", 0.0643, 0.6271, 0.8962], ["O", 0.6408, 0.4561, 0.9174], ["Si", 0.1971, 0.2482, 0.6487], ["Si", 0.9635, 0.8746, 0.5558], ["O", 0.2057, 0.2906, 0.9183], ["Hf", 0.932, 0.0689, 0.8106], ["O", 0.3836, 0.3848, 0.4217], ["O", 0.6102, 0.7708, 0.5451], ["O", 0.6342, 0.1351, 0.8872], ["O", 0.4533, 0.5981, 0.5388], ["Si", 0.7175, 0.5834, 0.9222], ["O", 0.7146, 0.2679, 0.5806], ["Hf", 0.9173, 0.1465, 0.5109], ["N", 0.3119, 0.8504, 0.9777], ["O", 0.4603, 0.132, 0.7338], ["O", 0.3103, 0.5688, 0.8719], ["O", 0.1626, 0.6433, 0.6888], ["O", 0.5531, 0.0509, 0.4619], ["O", 0.5415, 0.5386, 0.85], ["O", 0.2537, 0.9294, 0.8247], ["Hf", 0.6077, 0.7955, 0.7505], ["O", 0.3855, 0.3646, 0.9847], ["O", 0.2043, 0.3686, 0.8337], ["O", 0.0723, 0.7218, 0.9747], ["O", 0.0617, 0.9886, 0.5626], ["O", 0.4805, 0.8695, 0.7838], ["O", 0.0742, 0.2655, 0.6747], ["O", 0.8519, 0.9521, 0.533], ["O", 0.0074, 0.1884, 0.9484], ["N", 0.8019, 0.816, 0.7594], ["Si", 0.606, 0.1528, 0.4941], ["Hf", 0.4255, 0.4225, 0.6328], ["O", 0.0236, 0.7567, 0.5361], ["N", 0.7591, 0.032, 0.6163], ["O", 0.979, 0.3701, 0.9017], ["Hf", 0.34, 0.6789, 0.6851], ["O", 0.8781, 0.3695, 0.4403], ["O", 0.836, 0.5727, 0.8937], ["Hf", 0.4743, 0.6859, 0.8826], ["O", 0.3875, 0.879, 0.4427], ["O", 0.155, 0.0736, 0.888], ["Si", 0.1526, 0.9449, 0.861], ["Si", 0.4053, 0.1749, 0.7782], ["O", 0.5887, 0.8751, 0.6949], ["O", 0.2701, 0.2329, 0.7729], ["O", 0.7326, 0.1368, 0.8061], ["Si", 0.5076, 0.9092, 0.6557], ["Hf", 0.4426, 0.7303, 0.5825], ["O", 0.0255, 0.2875, 0.5151], ["O", 0.8943, 0.8409, 0.6006], ["O", 0.4069, 0.516, 0.7773], ["O", 0.6898, 0.489, 0.5468], ["Si", 0.5925, 0.4117, 0.8726], ["Si", 0.0472, 0.0895, 0.5991], ["Si", 0.4019, 0.9281, 0.8206], ["Si", 0.4831, 0.5187, 0.7355], ["O", 0.8804, 0.8658, 0.9882], ["O", 0.2825, 0.7688, 0.7361], ["Hf", 0.6693, 0.3059, 0.7814], ["O", 0.8082, 0.2469, 0.6548], ["O", 0.6349, 0.6974, 0.9087], ["Si", 0.9068, 0.8892, 0.7304], ["Hf", 0.142, 0.4446, 0.892], ["O", 0.9289, 0.1739, 0.5825], ["Hf", 0.399, 0.4065, 0.5173], ["O", 0.873, 0.87, 0.4412], ["O", 0.5135, 0.6588, 0.7218], ["O", 0.7097, 0.0201, 0.955], ["O", 0.2963, 0.1816, 0.6783], ["N", 0.8768, 0.1588, 0.8691], ["O", 0.281, 0.7636, 0.5625], ["Hf", 0.3785, 0.4432, 0.8318], ["Si", 0.9466, 0.6174, 0.8653], ["O", 0.7499, 0.593, 0.9705], ["Si", 0.9081, 0.2451, 0.9102], ["O", 0.0609, 0.4879, 0.4716], ["O", 0.5177, 0.2675, 0.4984], ["O", 0.3952, 0.4897, 0.6963], ["O", 0.2372, 0.7114, 0.4702], ["Hf", 0.6854, 0.9351, 0.5654], ["O", 0.6084, 0.4355, 0.7356], ["O", 0.858, 0.4636, 0.6886], ["N", 0.4788, 0.3713, 0.5748], ["O", 0.8877, 0.7151, 0.8335], ["O", 0.0046, 0.0533, 0.4692], ["O", 0.9261, 0.0235, 0.7508], ["Si", 0.7328, 0.1903, 0.8541], ["Hf", 0.2033, 0.7138, 0.9348], ["Si", 0.7959, 0.1809, 0.6103], ["O", 0.8534, 0.8914, 0.683], ["O", 0.9012, 0.3821, 0.9909], ["O", 0.5174, 0.2846, 0.6713], ["O", 0.021, 0.9405, 0.839], ["N", 0.2543, 0.3015, 0.482], ["O", 0.5134, 0.5118, 0.4713], ["Hf", 0.6205, 0.6166, 0.511], ["O", 0.209, 0.5208, 0.9487], ["Hf", 0.9546, 0.3346, 0.7121], ["O", 0.2565, 0.3717, 0.6325], ["Si", 0.4401, 0.1632, 0.6847], ["O", 0.2102, 0.0933, 0.9688], ["Hf", 0.703, 0.377, 0.6807], ["Si", 0.1582, 0.1573, 0.9286], ["Si", 0.872, 0.9446, 0.6377], ["O", 0.113, 0.6322, 0.772], ["O", 0.3824, 0.8289, 0.6522], ["O", 0.9984, 0.0237, 0.6404], ["Si", 0.8111, 0.6908, 0.7897], ["Si", 0.1351, 0.384, 0.5016], ["O", 0.7192, 0.6941, 0.4666], ["O", 0.6669, 0.6636, 0.7925], ["O", 0.7825, 0.2456, 0.9382], ["O", 0.179, 0.8413, 0.8948], ["Hf", 0.1822, 0.6636, 0.5249], ["O", 0.6384, 0.4495, 0.6281], ["O", 0.1678, 0.1637, 0.6082], ["N", 0.6998, 0.3413, 0.8432], ["O", 0.7898, 0.28, 0.7358], ["Si", 0.6684, 0.1482, 0.9358], ["O", 0.0619, 0.1845, 0.8071]]}, "structure_after_r2scan": {"lattice_angstrom": [[10.99, 0.0, 0.0], [0.0, 10.99, 0.0], [0.0, 0.0, 32.358]], "sites_fractional": [["Si", 0.9637, 0.9789, 0.4249], ["Si", 0.2727, 0.2832, 0.4269], ["Si", 0.98, 0.4688, 0.4237], ["Si", 0.2827, 0.7782, 0.4266], ["Si", 0.4794, 0.9855, 0.421], ["Si", 0.7757, 0.2616, 0.4274], ["Si", 0.4829, 0.4852, 0.4187], ["Si", 0.7698, 0.7638, 0.4243], ["Ge", 0.121, 0.3663, 0.3816], ["Si", 0.3692, 0.1289, 0.3843], ["Ge", 0.123, 0.8747, 0.3877], ["Si", 0.3791, 0.6362, 0.3818], ["Ge", 0.6315, 0.3683, 0.3845], ["Si", 0.8732, 0.1239, 0.3816], ["Ge", 0.6239, 0.8707, 0.3829], ["Si", 0.8832, 0.6254, 0.3848], ["Si", 0.9978, 0.2446, 0.3385], ["Ge", 0.2467, 0.0018, 0.3409], ["Si", 0.0033, 0.7493, 0.341], ["Ge", 0.2496, 0.5032, 0.3403], ["Si", 0.4991, 0.2476, 0.3407], ["Ge", 0.7475, 0.0004, 0.3389], ["Si", 0.5018, 0.7508, 0.3381], ["Ge", 0.7544, 0.5019, 0.3407], ["Si", 0.1236, 0.1264, 0.2972], ["Si", 0.3764, 0.3736, 0.2972], ["Si", 0.1236, 0.6264, 0.2972], ["Si", 0.3764, 0.8736, 0.2972], ["Si", 0.6236, 0.1264, 0.2972], ["Si", 0.8764, 0.3736, 0.2972], ["Si", 0.6236, 0.6264, 0.2972], ["Si", 0.8764, 0.8736, 0.2972], ["Si", 0.9986, 0.0014, 0.2557], ["Si", 0.2514, 0.2486, 0.2557], ["Si", 0.9986, 0.5014, 0.2557], ["Si", 0.2514, 0.7486, 0.2557], ["Si", 0.4986, 0.0014, 0.2557], ["Si", 0.7514, 0.2486, 0.2557], ["Si", 0.4986, 0.5014, 0.2557], ["Si", 0.7514, 0.7486, 0.2557], ["Ge", 0.1236, 0.3736, 0.2132], ["Si", 0.3764, 0.1264, 0.2132], ["Ge", 0.1236, 0.8736, 0.2132], ["Si", 0.3764, 0.6264, 0.2132], ["Ge", 0.6236, 0.3736, 0.2132], ["Si", 0.8764, 0.1264, 0.2132], ["Ge", 0.6236, 0.8736, 0.2132], ["Si", 0.8764, 0.6264, 0.2132], ["Si", 0.9986, 0.2486, 0.1698], ["Ge", 0.2514, 0.0014, 0.1698], ["Si", 0.9986, 0.7486, 0.1698], ["Ge", 0.2514, 0.5014, 0.1698], ["Si", 0.4986, 0.2486, 0.1698], ["Ge", 0.7514, 0.0014, 0.1698], ["Si", 0.4986, 0.7486, 0.1698], ["Ge", 0.7514, 0.5014, 0.1698], ["Si", 0.1236, 0.1264, 0.1274], ["Si", 0.3764, 0.3736, 0.1274], ["Si", 0.1236, 0.6264, 0.1274], ["Si", 0.3764, 0.8736, 0.1274], ["Si", 0.6236, 0.1264, 0.1274], ["Si", 0.8764, 0.3736, 0.1274], ["Si", 0.6236, 0.6264, 0.1274], ["Si", 0.8764, 0.8736, 0.1274], ["Si", 0.9925, 0.0087, 0.0879], ["Si", 0.2563, 0.243, 0.0852], ["Si", 0.0094, 0.4957, 0.0863], ["Si", 0.2468, 0.7499, 0.0856], ["Si", 0.5061, 0.9959, 0.0843], ["Si", 0.7472, 0.2493, 0.0852], ["Si", 0.4986, 0.5029, 0.0844], ["Si", 0.7452, 0.7496, 0.0846], ["Ge", 0.1284, 0.3604, 0.0405], ["Si", 0.3876, 0.1247, 0.0432], ["Ge", 0.1145, 0.8835, 0.0479], ["Si", 0.3685, 0.6245, 0.0413], ["Ge", 0.6213, 0.3726, 0.0415], ["Si", 0.8674, 0.1216, 0.0422], ["Ge", 0.6064, 0.8574, 0.0351], ["Si", 0.8922, 0.6346, 0.0492], ["Si", 0.9736, 0.2621, 0.0014], ["Ge", 0.2604, 0.9878, 0.0061], ["Si", 0.9824, 0.7781, 0.0039], ["Ge", 0.2694, 0.4743, 0.9969], ["Si", 0.4818, 0.2676, 0.9978], ["Ge", 0.7628, 0.9723, 0.9991], ["Si", 0.4326, 0.7652, 0.9914], ["Ge", 0.7849, 0.4904, 0.0113], ["Si", 0.6159, 0.3916, 0.5758], ["N", 0.2089, 0.4868, 0.5291], ["O", 0.4369, 0.0884, 0.808], ["O", 0.9046, 0.5809, 0.7626], ["O", 0.4567, 0.0533, 0.6515], ["O", 0.993, 0.5135, 0.8345], ["O", 0.4686, 0.8953, 0.865], ["O", 0.4299, 0.6944, 0.9452], ["Si", 0.1422, 0.7286, 0.7359], ["O", 0.5361, 0.2722, 0.7722], ["Si", 0.0324, 0.5438, 0.7867], ["O", 0.4616, 0.3843, 0.8639], ["O", 0.6146, 0.0664, 0.5327], ["O", 0.5467, 0.2043, 0.9578], ["O", 0.4128, 0.5995, 0.6269], ["Si", 0.1684, 0.3235, 0.7951], ["O", 0.5537, 0.8749, 0.6092], ["O", 0.0336, 0.8251, 0.731], ["N", 0.7495, 0.1953, 0.476], ["N", 0.0858, 0.4174, 0.7639], ["O", 0.0716, 0.6393, 0.8901], ["O", 0.6394, 0.4816, 0.9133], ["Si", 0.1823, 0.2945, 0.6409], ["Si", 0.9657, 0.8854, 0.5564], ["O", 0.1987, 0.2999, 0.9198], ["Hf", 0.9489, 0.0991, 0.8118], ["O", 0.3798, 0.3815, 0.4163], ["O", 0.6077, 0.7678, 0.5453], ["O", 0.64, 0.1606, 0.8827], ["O", 0.4449, 0.5999, 0.5374], ["Si", 0.7225, 0.6024, 0.9236], ["O", 0.6958, 0.2653, 0.5758], ["Hf", 0.9094, 0.1521, 0.5077], ["N", 0.3156, 0.8569, 0.9769], ["O", 0.4103, 0.1307, 0.726], ["O", 0.3246, 0.6417, 0.874], ["O", 0.149, 0.6285, 0.6974], ["O", 0.5487, 0.0561, 0.458], ["O", 0.5475, 0.5864, 0.8498], ["O", 0.2651, 0.9462, 0.8272], ["Hf", 0.6017, 0.7979, 0.7481], ["O", 0.3858, 0.369, 0.9815], ["O", 0.2106, 0.4095, 0.8368], ["O", 0.0733, 0.7261, 0.9693], ["O", 0.058, 0.007, 0.5606], ["O", 0.4826, 0.8654, 0.7869], ["O", 0.075, 0.3067, 0.6743], ["O", 0.8482, 0.9501, 0.5329], ["O", 0.0035, 0.1968, 0.9495], ["N", 0.7949, 0.8227, 0.7556], ["Si", 0.601, 0.1551, 0.4912], ["Hf", 0.4148, 0.4133, 0.6328], ["O", 0.0291, 0.7694, 0.5363], ["N", 0.7548, 0.0354, 0.6138], ["O", 0.9703, 0.3905, 0.9079], ["Hf", 0.328, 0.6693, 0.6839], ["O", 0.8707, 0.3739, 0.4363], ["O", 0.8407, 0.5945, 0.8949], ["Hf", 0.4932, 0.7307, 0.8873], ["O", 0.3836, 0.883, 0.4395], ["O", 0.1558, 0.0904, 0.8878], ["Si", 0.1582, 0.9612, 0.8618], ["Si", 0.4171, 0.188, 0.7723], ["O", 0.5765, 0.8868, 0.6946], ["O", 0.2977, 0.2732, 0.7783], ["O", 0.7593, 0.1739, 0.8032], ["Si", 0.494, 0.9114, 0.6544], ["Hf", 0.4419, 0.7271, 0.584], ["O", 0.0185, 0.2924, 0.5096], ["O", 0.9078, 0.8535, 0.6027], ["O", 0.4265, 0.5151, 0.7769], ["O", 0.6748, 0.4839, 0.5417], ["Si", 0.5949, 0.4493, 0.8671], ["Si", 0.0365, 0.1124, 0.5954], ["Si", 0.413, 0.9475, 0.8217], ["Si", 0.4891, 0.5221, 0.7324], ["O", 0.8801, 0.8677, 0.9836], ["O", 0.2798, 0.7784, 0.7318], ["Hf", 0.6961, 0.3371, 0.7758], ["O", 0.8023, 0.2563, 0.6483], ["O", 0.6548, 0.7276, 0.9118], ["Si", 0.9064, 0.9026, 0.7317], ["Hf", 0.1309, 0.4519, 0.8961], ["O", 0.9133, 0.1842, 0.5769], ["Hf", 0.39, 0.408, 0.5151], ["O", 0.8645, 0.8729, 0.4385], ["O", 0.502, 0.6649, 0.7182], ["O", 0.7108, 0.0285, 0.9499], ["O", 0.3091, 0.2378, 0.6604], ["N", 0.8829, 0.1885, 0.8688], ["O", 0.2833, 0.7677, 0.5637], ["Hf", 0.3724, 0.5111, 0.8342], ["Si", 0.9456, 0.6296, 0.8635], ["O", 0.7495, 0.5964, 0.9717], ["Si", 0.9043, 0.2607, 0.9136], ["O", 0.0541, 0.493, 0.4671], ["O", 0.511, 0.2686, 0.4965], ["O", 0.3906, 0.4849, 0.697], ["O", 0.2364, 0.7189, 0.4697], ["Hf", 0.6796, 0.9351, 0.5636], ["O", 0.6201, 0.4534, 0.7277], ["O", 0.8572, 0.4965, 0.6754], ["N", 0.463, 0.3702, 0.5738], ["O", 0.8844, 0.717, 0.8281], ["O", 0.9965, 0.0554, 0.4671], ["O", 0.9296, 0.0309, 0.7549], ["Si", 0.7407, 0.2234, 0.8516], ["Hf", 0.2167, 0.7275, 0.9331], ["Si", 0.7822, 0.1852, 0.6058], ["O", 0.8603, 0.9146, 0.6835], ["O", 0.8983, 0.3848, 0.9909], ["O", 0.5297, 0.2813, 0.6697], ["O", 0.029, 0.9605, 0.8378], ["N", 0.2482, 0.3098, 0.4779], ["O", 0.4989, 0.5135, 0.469], ["Hf", 0.6091, 0.6182, 0.5085], ["O", 0.217, 0.5316, 0.9463], ["Hf", 0.9746, 0.4092, 0.71], ["O", 0.2347, 0.4216, 0.6248], ["Si", 0.4323, 0.1728, 0.6787], ["O", 0.2062, 0.0979, 0.9691], ["Hf", 0.7144, 0.3924, 0.6737], ["Si", 0.1538, 0.1655, 0.9302], ["Si", 0.8738, 0.9609, 0.6373], ["O", 0.1251, 0.6578, 0.781], ["O", 0.3771, 0.8191, 0.6506], ["O", 0.9941, 0.0505, 0.638], ["Si", 0.8155, 0.6937, 0.783], ["Si", 0.1278, 0.3912, 0.4973], ["O", 0.708, 0.6961, 0.464], ["O", 0.6756, 0.6481, 0.7817], ["O", 0.7759, 0.2577, 0.9388], ["O", 0.1789, 0.8597, 0.8963], ["Hf", 0.1845, 0.672, 0.5249], ["O", 0.6305, 0.4535, 0.6231], ["O", 0.1449, 0.2054, 0.6026], ["N", 0.7005, 0.3724, 0.8391], ["O", 0.8256, 0.3238, 0.7309], ["Si", 0.6653, 0.1584, 0.9327], ["O", 0.0842, 0.2103, 0.8072]]}, "definitions": "The barrier for holes is the channel's valence edge less the insulator's, and that for electrons is the insulator's conduction edge less the channel's. By our own rule, the glass's valence edge passes over one filled level for every 20 anions, which in oxides usually puts it 0.2 to 0.7 eV under the highest, and with nitrogen can put it further. Its conduction edge passes over up to as many empty levels that are spread over fewer than ten atoms.", "run_times": ["r²SCAN and HSE06 on the channel's crystal in our DFT code (8 atoms): 120 s on 16 vCPUs (Intel Xeon).", "melt, quench and vibrations of the glass with PET-MAD, 6 runs (110 atoms): 2,284 to 2,902 s each on 4 vCPUs (AMD EPYC).", "r²SCAN relaxation of the glass in our DFT code, 6 runs (110 atoms): 137 to 365 s each on 16 vCPUs (AMD EPYC, Intel Xeon).", "levels of the glass in our DFT code, once with HSE06 and twice with dielectric-dependent PBE0, 6 runs (110 atoms): 372 to 637 s each on 16 vCPUs (AMD EPYC, Intel Xeon).", "melt and quench of the insulator on the channel with PET-MAD, 10 runs (228 atoms): 1,138 to 1,678 s each on 16 vCPUs (AMD EPYC).", "r²SCAN relaxation of the stack in our DFT code, 10 runs (228 atoms): 170 to 402 s each on 16 vCPUs (AMD EPYC, Intel Xeon)."]}